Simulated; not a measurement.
{"formula": "Sc3CoRuGa4", "space_group": "P-6", "property": "relaxed structure and formation energy", "method": {"name": "r²SCAN", "program": "dft", "known_error": "On magnetic metals in our tests, it missed measured formation enthalpies by 0.08 eV per atom and volumes by 2% on average. Its competing phases and elements may have used any of our builds. Put on one zero, their energies agreed within 0.13 meV per atom in nine of ten, but about one magnetic run in fifty ended in another state."}, "notes": ["A learned potential took the relaxation's first steps, and DFT finished it. No distortion of lower symmetry was looked for, except any that an order of spins or orbitals brings, so the crystal may be unstable against one.", "The hull is built from a list of measured and predicted phases of these elements, in the same method. Most of those were relaxed by a learned potential and then loosely by DFT, which in a few left the potential's cell as it was.", "In our tests the cohesive energies of 22 transition metals missed by 0.4 eV per atom on average, and a compound carries its elements' errors in proportion.", "The states at the Fermi level are averaged over about 0.1 eV.", "A label such as Ga1 counts that element's sites, in the structure's order.", "Our list of phases has no other structure of this formula, so none was compared.", "r²SCAN puts the magnetic metals Cr, Fe and Co too low in energy beside many of their compounds, so one that has been made can seem unstable, most of all where that element is among its competing phases. In our tests, the formation energies of CoSb, Co₂P, Zr₂Co, HfCo₂, FeGe, FeSi and Cr₃Si lay about 0.1 to 0.2 eV per atom above measured ones, but those of Pt's alloys with Cr or Fe (CrPt₃, FePt, FePt₃ and Fe₃Pt) lay about as far below.", "r²SCAN can give a metal moments that are too large, or that the real one lacks, and can choose the wrong order."], "caution": "Some of these results are doubtful; see the notes after them.", "structure": {"cell": {"a": 7.248, "c": 3.237}, "sites": [["Sc", "3j", 0.3059, 0.0415, 0], ["Co", "1b", 0, 0, 0.5], ["Ru", "1c", "1/3", "2/3", 0], ["Ga", "1f", "2/3", "1/3", 0.5], ["Ga", "3k", 0.0552, 0.6683, 0.5]], "relaxed_in": "r²SCAN", "before_relaxation": {"source": "a calculated one, made by putting other elements into a structure from the Materials Project or the Crystallography Open Database and relaxing it with the learned potential PET-OMat", "space_group": "P-6", "cell": {"a": 7.233, "c": 3.329}, "sites": [["Sc", "3j", 0.3052, 0.0448, 0], ["Co", "1b", 0, 0, 0.5], ["Ru", "1c", "1/3", "2/3", 0], ["Ga", "1f", "2/3", "1/3", 0.5], ["Ga", "3k", 0.0581, 0.6709, 0.5]]}}, "values": {"formation_energy_eV_per_atom": -0.618, "energy_above_hull_meV_per_atom": 27, "cohesive_energy_eV_per_atom": 4.45, "band_gap_eV": 0.0, "states_at_fermi_level_per_eV_per_atom": 0.48, "unenhanced_sommerfeld_coefficient_mJ_per_K2_per_mol_of_atoms": 1.13, "density_g_per_cm3": 6.47, "volume_Å3_per_atom": 16.36, "magnetic_order": "antiferromagnetic", "kind_of_order_is_decided_in_this_method": false, "net_moment_μB_per_formula_unit": 0.0, "dimensions_of_bonding": 3, "is_polar": false, "nearest_neighbours_Å": {"Ru–Ga": 2.59, "Co–Ga": 2.63, "Ga–Ga": 2.64, "Sc–Co": 2.64}, "neighbours": {"Sc": "2 Co at 2.64 Å, 1 Ru at 2.82 Å, 8 Ga at 2.88 to 3.10 Å and 2 Sc at 3.24 Å", "Co": "3 Ga at 2.63 Å and 6 Sc at 2.64 Å", "Ru": "6 Ga at 2.59 Å and 3 Sc at 2.82 Å", "Ga1": "5 Ga (3 at 2.64 and 2 at 3.24 Å) and 6 Sc at 2.90 Å", "Ga2": "2 Ru at 2.59 Å, 1 Co at 2.63 Å, 3 Ga (1 at 2.64 and 2 at 3.24 Å) and 6 Sc (2 at 2.88, 2 at 2.91 and 2 at 3.10 Å)"}, "shortest_distances_of_other_pairs_Å": {"Co–Co": 3.24, "Ru–Ru": 3.24}, "lowest_mixture_of_other_formulas": [{"formula": "Sc2RuGa3", "space_group": "P6_3/mmc", "share_of_atoms": 0.667, "formation_energy_eV_per_atom": -0.709, "structure_is_by_analogy": true}, {"formula": "Sc2Co3Ga", "space_group": "P6_3/mmc", "share_of_atoms": 0.191, "formation_energy_eV_per_atom": -0.416, "structure_is_from": "OQMD"}, {"formula": "Sc3CoGa5", "space_group": "P-62m", "share_of_atoms": 0.143, "formation_energy_eV_per_atom": -0.651, "structure_is_by_analogy": true}], "energy_above_that_mixture_meV_per_atom": 27}, "notes_on_the_results": {"notes": ["The formation energy is relative to hcp Sc (ferromagnetic in r²SCAN, unlike the real metal; the moments lower that metal by about 40 meV per Sc atom), ferromagnetic fcc Co (lower in r²SCAN than its usual form), hcp Ru and α-Ga.", "The magnetic order is undecided, since the lowest states are too close to rank with confidence."]}, "run_times": {"relaxation_and_ground_state": ["r²SCAN single point, 9 runs (9 atoms): from 6 s (275 k-points, light settings) to 1.8 min (720 k-points, spin-polarised) on 4 vCPUs, summing to 5.8 min.", "r²SCAN single point, 2 runs (18 atoms, spin-polarised): 36 s (198 k-points, light settings) and 83 s (360 k-points) on 16 vCPUs (AMD EPYC).", "r²SCAN relaxation (9 atoms, 275 k-points, spin-polarised, 6 steps): 39 s on 4 vCPUs (Intel Xeon 6975P-C).", "r²SCAN single point (18 atoms, 216 k-points, spin-polarised, light settings): 35 s on one H100 GPU.", "r²SCAN single point, 2 runs (spin-polarised, light settings): 4.6 min (18 atoms, 150 k-points) and 7.2 min (36 atoms, 75 k-points) on 4 vCPUs.", "r²SCAN single point (36 atoms, 144 k-points, spin-polarised, light settings): 14 min on 16 vCPUs (AMD EPYC).", "r²SCAN single point with band energies (18 atoms, 360 k-points, bands at 236 k-points, spin-polarised): 7 s on one H100 GPU.", "Together these used 5.5 vCPU-hours and 42 s of an H100."]}}